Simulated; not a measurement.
{"formula": "Y2Pt2Cu", "space_group": "Immm", "property": "optical response and colour of a metal", "method": {"name": "r²SCAN", "program": "dft", "known_error": "In our tests on 21 metals, its reflectance near 633 nm missed the measured one by 4 percentage points in the median, but by 19 to 28 in copper, TiN and AuAl₂, and in an earlier test by 38 in VN."}, "notes": ["The spectrum is that of independent particles, without local fields or spin–orbit coupling. The free electrons' damping isn't calculated, but taken as 0.1 eV. The transitions between bands are smeared by 0.1 eV, and their lifetimes, which would smooth peaks and dips, are left out.", "A reflectance is a flat surface's at normal incidence, and the colour is that of its mirror reflection in daylight. They and ε are means over polarisations. The film is free-standing and has that mean ε, and the sunlight is AM1.5G. The sphere is far smaller than the wavelength, and a value for a range is a mean over photon energy.", "r²SCAN puts the filled d bands of Cu too high, so any transitions from them begin too low, in a true metal by some tenths of an eV.", "The lowest plasmon is taken as the first energy at which ε₁ rises through zero with an ε₂ under 2, or under 5 if that zero is sharp. The strongest peak of energy loss can lie far higher. Over 8 eV ε₁ often grazes zero, so the plasmon can be many eV wide, and another zero could have counted. Its energy hasn't been tested against measurement."], "values": {"unscreened_plasma_energy_of_free_electrons_eV": 3.57, "least_unscreened_plasma_energy_over_polarisations_eV": 2.55, "polarisation_of_plasmon_and_onset": "along a", "lowest_plasmon_eV": 12.04, "interband_onset_eV": null, "reflectance_percent": {"450 nm": 47, "550 nm": 46, "633 nm": 53, "650 nm": 54}, "permittivity_at_633_nm": {"ε1": -2.2, "ε2": 16}, "interband_ε2": {"0.5 eV": 52, "0.75 eV": 42, "1 eV": 35, "1.25 eV": 21, "1.5 eV": 19, "2 eV": 15, "3 eV": 10, "5 eV": 8.1}, "plasmonic_quality_−ε1/ε2_at_633_nm": 0.14, "colour_CIELAB": {"L*": 74, "a*": 6, "b*": 1, "C*": 6}, "sunlight_absorbed_by_an_opaque_piece_percent": 43, "daylight_through_a_10_nm_film_percent": 32, "width_of_hyperbolic_range_eV": 0.0, "absorption_of_a_small_sphere_in_water_um2_per_um3": {"400 to 700 nm": 19, "700 to 1350 nm": 6.0}, "mean_interband_ε2_from_800_to_2500_nm": 32}, "structure": {"cell": {"a": 4.268, "b": 5.699, "c": 8.254}, "sites": [["Y", "4i", 0, 0, 0.3008], ["Pt", "4g", 0, 0.2595, 0], ["Cu", "2b", 0, 0.5, 0.5]], "relaxed_in": "r²SCAN", "starting_structure": "a calculated one from the Alexandria database"}, "ground_state": {"method": "r²SCAN", "program": "dft", "energy_above_hull_meV_per_atom": 61, "magnetic_order": "none"}, "notes_on_the_results": {"notes": ["The free electrons' plasma energy is 3.57 eV (4.8 along a, 2.9 along b and 2.5 along c). The plasmon is given for light polarised along a, where the crystal conducts best. That polarisation's ε₁ first rises through zero at 3.44 eV, but with an ε₂ of 6.6 that is too damped to count as a plasmon. The lowest zero that is sharp, or has little loss, is the plasmon at 12.04 eV.", "Up to 8 eV, the mean ε₂ of the transitions between bands has a local peak of 10 at 4.2 eV. For light polarised along a, the ε₂ of the transitions between bands is already over 1 at 0.3 eV, the lowest energy that is looked at, so no onset is given. A clear window, in which it stays under 1 just above the plasmon, is looked for only where the plasmon lies under 5 eV.", "At 633 nm, by axis, ε is −6.1 + 12i along a, −0.13 + 27i along b and −0.32 + 9.1i along c. Depending on the polarisation, it reflects 58% along a, 58% along b and 41% along c, a contrast of 17 points.", "The absorption of a small sphere of it in water has no strong, clear peak between 0.5 and 5 eV, but rises to 66 μm² per μm³ by 5 eV. The sphere's plasmon needs ε₁ near −3.5 and a small ε₂.", "From 1.99 eV to 4.74 eV, ε₁ is negative for one polarisation and positive for another, and that is the widest of several such stretches. But to count as hyperbolic it has to be larger in size than ε₂ in both, and no such range is 0.05 eV wide. Within that stretch it comes nearest at 3.16 eV, where ε is −1.9 + 7.5i along a, −6.4 + 11i along b and 5.2 + 8.3i along c."]}, "run_times": {"this_property": ["r²SCAN single point with independent-particle optics (5 atoms, 600 k-points, 90 bands, k·p interpolation between the k-points): 73 s on 4 vCPUs (Intel Xeon)."]}}